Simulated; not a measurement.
{"subject": "Diffusion of one Co adatom on Al(111) with Ti in a quarter of its top layer", "series": ["Adatoms on Al(111) with Ti in a quarter of its top layer, in which the adatom changes", "Co adatoms on Al(111), with a solute in a quarter of its top layer, in which the solute changes"], "substrate": "The cell has Al₆₀Ti₄ and one adatom, in 11.28 × 11.28 Å at 60°, and is 22.4 Å high. It was cut from the fcc crystal (a = 3.990 Å in r²SCAN+rVV10), with close-packed rows along x, and its lowest 32 atoms are held. The added element's arrangement is a chosen model, p(2×2), and wasn't compared with others, such as mixed, clustered or misfitted ones. The clean slab was relaxed in each semilocal method, also from one random shake, which found nothing lower by over 0.02 eV. No other reconstruction was tried, whatever the real face does.", "method": {"r²SCAN+rVV10": "Plane-wave PAW in the DFT code, with a cutoff of 510 eV (the middle of a smooth one), 3 × 3 k-points centred on Γ, Gaussian smearing of 0.15 eV extrapolated to zero, and a dipole correction. Spin is collinear, with a free moment. Each site and saddle is converged to 0.03 eV/Å on DFT's own forces, and each saddle's DFT curvature along its path is negative or nearly zero, unless a doubt says otherwise. Forces had an SCF tolerance of 1e-6 eV an atom, which is looser than the default. Each energy had the default, and the program's search for lower electronic states.", "PBEsol": "Converged in the same way at its own lattice constant (+0.6%), with a cutoff of 420 eV. r²SCAN+rVV10's points didn't give its barriers, so it had a search of its own, from those paths.", "RPBE": "Converged in the same way at its own lattice constant (+1.9%), with a cutoff of 420 eV. Its points began at r²SCAN+rVV10's, and it had no search of its own for other sites or paths.", "search": "The learned potential PET-OMat-S v1.0.0, corrected to this case's 28 r²SCAN+rVV10 points, proposed the structures. From 9 unlike places it found 3 sites and traced 5 paths between sites, and 2 exchanges with one surface atom, of which DFT followed the lowest if it came within about 0.6 eV of the hops. Every energy here is DFT's, but which sites a saddle joins, and the stability of each point in other directions, rest on that corrected potential. An exchange that DFT didn't follow can still end far below the adatom's lowest site.", "left_out": "The energies have no zero-point or thermal part, and no spin–orbit coupling. The cell is neutral, and the surface has no defects but those named."}, "known_errors": ["No measurement on a strained, capped, alloyed or partly covered metal was compared. Against 87 measured barriers on flat faces, mostly of metals, r²SCAN+rVV10's median error is 26% (0.08 eV), more often too high than too low, which misses our mark of 20%. Between cases that share an adatom or a substrate and differ by over 0.1 eV, it has the right order in 169 of 186 pairs, with a mean error of 47% of the mean difference. The measurements have errors too, and those of different laboratories sometimes differ severalfold. On the 67 that all three have, the median errors are 25% in r²SCAN+rVV10, 26% in PBEsol and 19% in RPBE.", "Against 26 measured adsorption energies of metal atoms, nearly all on metals, r²SCAN+rVV10's median error is 26% (0.53 eV; always guessing the measured median gives 15%), and it binds too strongly in 21. That misses our mark of 10%.", "A harder search from other starts, begun on another potential, was made for 24 random cases of this sort. It changed none of 31 barriers by over 0.03 eV, and 2 more had a value in only one of the searches. Rearranged structures are only met by chance, and it met one over 0.1 eV below the usual search's lowest in 1 of those cases. In one its lowest site was 1.6 eV (20%) higher.", "In 15 random cases on flat metals, two more layers with a finer k-mesh and more vacuum changed barriers by a mean of 0.01 eV (2% of their mean size) and at most 0.03 eV, and adsorption energies by a mean of 0.04 eV (1% or less of their mean size) and at most 0.14 eV. In 1 case the larger cell gave no barrier. In one more the two cells' lowest sites were unlike structures, 2.8 eV apart.", "In 11 random cases on flat metals, a wider cell changed barriers by a mean of 0.01 eV (3% of their mean size) and at most 0.07 eV, and adsorption energies by a mean of 0.04 eV (1% of their mean size) and at most 0.11 eV. In one more the two cells' lowest sites were unlike structures, 1.1 eV apart."], "meanings": "An adsorption energy is from the clean slab and the free atom, and is negative where the atom binds. A barrier for hopping is the highest saddle on the lowest route that was found from the adatom's lowest site to a copy of it, less that site's energy. A structure counts as rearranged, and not as a site, if an atom of the slab has left its place, or if the adatom lies over 2 Å below where it would touch the slab from above (by covalent radii).", "doubts": ["Some of these results are doubtful; see the notes after them."], "energies_eV": {"barrier for hopping, in the easiest direction": {"r²SCAN+rVV10": 0.238, "PBEsol": 0.66, "RPBE": 0.437}, "adsorption energy": {"r²SCAN+rVV10": -3.18, "PBEsol": -4.394, "RPBE": -3.106}, "adsorption energy in the rearranged structure": {"r²SCAN+rVV10": -4.434}}, "agreement_between_methods": ["The barrier for hopping spans 0.422 eV among these 3 methods, or 95% of their mean size.", "The adsorption energy spans 1.288 eV among these 3 methods, or 36% of their mean size.", "They agree on the sign of each energy that more than one of them gives."], "rates_per_second": {"about": "At 25, 100, 250 and 400 °C, for crossing one copy of that saddle from the site that its barrier counts from, by transition-state theory with no tunnelling or recrossing. Every method takes r²SCAN+rVV10's prefactors, which treat the adatom alone, on a held slab, as a quantum harmonic oscillator. The prefactors haven't been checked against measurements, and an error of 0.1 eV in a barrier changes a rate 49-fold at 25 °C and 5.6-fold at 400 °C.", "hopping, in the easiest direction": {"prefactor": "2.1e12, 2.1e12, 2.1e12, 2.1e12 (from vibrations of 2.2, 4.4 and 5.1 THz at the site, and 4.5 and 5.1 THz across the saddle)", "r²SCAN+rVV10": "2.0e8, 1.3e9, 1.1e10, 3.5e10", "PBEsol": "1.5e1, 2.6e3, 9.4e5, 2.4e7", "RPBE": "8.8e4, 2.7e6, 1.3e8, 1.1e9", "fastest_over_slowest": "1.4e7, 5.0e5, 1.2e4, 1.4e3"}}, "routes_in_r²SCAN+rVV10": {"barrier for hopping, in the easiest direction": "Routes of this height span the whole plane. On the corrected potential one of them has 3 moves, of 1.2, 2.3 and 2.3 Å, and advances by (2.8, -4.9) Å."}, "sites_and_saddles_in_r²SCAN+rVV10": {"lowest site": {"place": "0.2 Å from a bridge", "nearest_neighbours_A": "1 Ti at 2.17", "height_over_the_clean_slab's_outermost_atom_A": 1.44, "most_displaced_atom_of_the_slab": "Al, by 0.20 Å", "adatom's_Hirshfeld_moment_muB": 1.55, "cell's_moment_muB": 1.34, "change_in_the_work_function_eV": -0.11, "atoms_around_the_adatom_A": "Co 0.00 0.00 0.00; Ti 1.32 -0.03 -1.72; Al -1.74 -0.02 -1.53; Al -0.19 2.34 -1.27; Al -0.19 -2.37 -1.25; Al 2.67 2.44 -1.44; Al 2.68 -2.47 -1.43; Al -0.21 -0.80 -3.87; Al -3.04 2.44 -1.44; Al -3.03 -2.48 -1.44"}, "saddle of the hop": {"energy_over_the_lowest_site_eV": 0.238, "place": "0.3 Å from a bridge", "nearest_neighbours_A": "2 Al at 2.33, 1 Ti at 2.75", "height_over_the_clean_slab's_outermost_atom_A": 1.57, "most_displaced_atom_of_the_slab": "Al, by 0.21 Å", "adatom's_Hirshfeld_moment_muB": 1.87, "cell's_moment_muB": 1.74, "change_in_the_work_function_eV": -0.1, "adatom's_rough_share_of_the_motion_along_the_path": 0.88, "atoms_around_the_adatom_A": "Co 0.00 0.00 0.00; Al -1.02 -1.22 -1.70; Al 0.55 1.49 -1.70; Ti 1.82 -1.05 -1.76; Al -2.25 1.30 -1.41; Al 0.47 -3.55 -1.53; Al 3.32 1.37 -1.54; Al -0.96 0.56 -3.92"}, "other site 1": {"energy_over_the_lowest_site_eV": 0.069, "place": "an hcp hollow (above an atom of the second layer)", "nearest_neighbours_A": "3 Al at 2.36", "height_over_the_clean_slab's_outermost_atom_A": 1.56, "most_displaced_atom_of_the_slab": "Al, by 0.11 Å", "adatom's_Hirshfeld_moment_muB": 1.93, "cell's_moment_muB": 2.23, "change_in_the_work_function_eV": -0.14, "atoms_around_the_adatom_A": "Co 0.00 0.00 0.00; Al 1.50 0.86 -1.61; Al -1.50 0.86 -1.61; Al 0.00 -1.73 -1.61; Ti 0.00 3.25 -1.81; Ti 2.82 -1.63 -1.81; Ti -2.82 -1.63 -1.81; Al 0.00 0.00 -3.91"}, "rearranged structure": {"energy_over_the_lowest_site_eV": -1.253, "place": "beneath the surface", "nearest_neighbours_A": "2 Al at 2.27, 3 Al at 2.30, 1 Al at 2.46, 1 Al at 2.57, 2 Ti at 3.06", "height_over_the_clean_slab's_outermost_atom_A": -0.95, "most_displaced_atom_of_the_slab": "Al, by 0.85 Å", "adatom's_Hirshfeld_moment_muB": 0.04, "cell's_moment_muB": 0.07, "change_in_the_work_function_eV": 0.04, "atoms_around_the_adatom_A": "Co 0.00 0.00 0.00; Al 1.59 0.31 -1.59; Al -1.59 0.31 -1.59; Al 0.00 1.54 1.72; Al 1.54 -1.29 1.13; Al -1.54 -1.29 1.13; Al 0.00 -2.00 -1.44; Al 0.00 2.40 -0.93; Ti 2.70 1.27 0.70; Ti -2.70 1.27 0.70; Ti 0.00 -3.66 0.69; Al 0.00 -0.45 -3.74; Al 2.92 -2.15 -1.38; Al -2.92 -2.15 -1.38; Al 1.42 3.76 1.09; Al -1.42 3.76 1.09"}}, "in_the_other_searches": {"PBEsol": {"lowest site": {"place": "0.2 Å from a bridge", "nearest_neighbours_A": "1 Ti at 2.04", "size_of_the_adatom's_moment_muB": 0.0}, "saddle of the easiest hop": {"place": "0.3 Å from a bridge", "nearest_neighbours_A": "2 Al at 2.23, 1 Al at 2.41, 1 Ti at 3.03", "size_of_the_adatom's_moment_muB": 1.19}}}, "clean_surface": {"work_function_eV": {"r²SCAN+rVV10": 4.19, "PBEsol": 4.15, "RPBE": 3.98}, "top_layer's_d_band_centre_from_the_Fermi_level_eV": {"r²SCAN+rVV10": {"Ti": 1.06}}}, "free_atom": {"moment_muB": {"r²SCAN+rVV10": 3.0, "PBEsol": 3.0, "RPBE": 3.0}}, "notes_on_the_results": {"doubts": ["The search met a structure in which the atom has gone beneath the surface, or displaced or reacted with its atoms, and which is 1.25 eV lower in r²SCAN+rVV10 and 1.33 eV lower in PBEsol. So any barriers are those of a metastable adatom, and the barrier to that structure, which wasn't calculated, may be lower.", "The methods give the adatom unlike spins at its lowest site, with 1.5 μB in r²SCAN+rVV10, 0.0 μB in PBEsol and 0.8 μB in RPBE."]}, "run_times": ["r²SCAN+rVV10 relaxation of a bulk metal in the DFT code (1 atoms): 7 s on 8 vCPUs (AMD EPYC).", "r²SCAN+rVV10 relaxation of a clean slab (64 atoms): 139 s on 16 vCPUs (AMD EPYC).", "search for sites and paths on the learned potential PET-OMat-S v1.0.0 (65 atoms): 162 s on 8 vCPUs (Intel Xeon).", "r²SCAN+rVV10 single points that steer the search in the DFT code, 9 runs (65 atoms): 10 to 15 s each on one H100.", "search for sites and paths on the learned potential PET-OMat-S v1.0.0, corrected to the DFT points so far, 7 runs (65 atoms): 146 to 555 s each on 8 vCPUs (AMD EPYC, Intel Xeon).", "r²SCAN+rVV10 points that settle a minimum, and its search for lower states, in the DFT code, 4 runs (65 atoms): 26 to 45 s each on one H100.", "r²SCAN+rVV10 points that settle a saddle, and its search for lower states, in the DFT code (65 atoms): 32 s on one H100.", "r²SCAN+rVV10 single point of a clean slab, with the search for lower states, in the DFT code (64 atoms): 17 s on one H100.", "r²SCAN+rVV10 states of a free atom in the DFT code (1 atoms): 152 s on 8 vCPUs (AMD EPYC).", "r²SCAN+rVV10 single points for the adatom's vibrations in the DFT code, 2 runs (65 atoms): 25 to 35 s each on one H100.", "PBEsol relaxation of a bulk metal in the DFT code (1 atoms): 5 s on 8 vCPUs (AMD EPYC).", "PBEsol relaxation of a clean slab, 2 runs (64 atoms): 14 to 130 s each on 16 vCPUs (AMD EPYC, Intel Xeon).", "PBEsol single point of a clean slab, with the search for lower states, in the DFT code (64 atoms): 128 s on 16 vCPUs (Intel Xeon 6975P-C).", "PBEsol states of a free atom in the DFT code (1 atoms): 26 s on 8 vCPUs (AMD EPYC).", "PBEsol points that settle a minimum, and its search for lower states, in the DFT code, 3 runs (65 atoms): 23 to 28 s each on one H100.", "PBEsol points that settle a saddle, and its search for lower states, in the DFT code (65 atoms): 37 s on one H100.", "PBEsol single points that steer the search in the DFT code, 3 runs (65 atoms): 10 to 14 s each on one H100.", "RPBE relaxation of a bulk metal in the DFT code (1 atoms): 6 s on 8 vCPUs (AMD EPYC).", "RPBE relaxation of a clean slab, 2 runs (64 atoms): 14 to 85 s each on 16 vCPUs (AMD EPYC).", "RPBE single point of a clean slab, with the search for lower states, in the DFT code (64 atoms): 103 s on 16 vCPUs (AMD EPYC).", "RPBE states of a free atom in the DFT code (1 atoms): 30 s on 8 vCPUs (AMD EPYC).", "RPBE points that settle a minimum, and its search for lower states, in the DFT code, 2 runs (65 atoms): 28 to 29 s each on one H100.", "RPBE points that settle a saddle, and its search for lower states, in the DFT code (65 atoms): 31 s on one H100."]}